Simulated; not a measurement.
{"formula": "ZnS", "space_group": "P3m1", "property": "band gap under pressure", "method": {"name": "r²SCAN, from cells of slightly less and more volume with the shape and atoms relaxed, at 0 K", "program": "dft", "known_error": "In our tests of r²SCAN on nine mostly stiff crystals without moments, the gap's dE/d ln V was on average 1.0 eV from the measured one and its dE/dP 7 meV per GPa, though a soft crystal's error per GPa can be many times that."}, "notes": ["The remaining notes are on the crystal's structure and ground state.", "The gap in r²SCAN is typically 20 to 30% too narrow, by our tests."], "structure": {"cell": {"a": 3.809, "c": 43.622}, "sites": [["Zn", "1a", 0, 0, 0], ["Zn", "1a", 0, 0, 0.143], ["Zn", "1a", 0, 0, 0.2861], ["Zn", "1a", 0, 0, 0.5003], ["Zn", "1a", 0, 0, 0.7144], ["Zn", "1b", "1/3", "2/3", 0.0714], ["Zn", "1b", "1/3", "2/3", 0.2145], ["Zn", "1b", "1/3", "2/3", 0.3575], ["Zn", "1b", "1/3", "2/3", 0.6431], ["Zn", "1b", "1/3", "2/3", 0.8572], ["Zn", "1c", "2/3", "1/3", 0.4289], ["Zn", "1c", "2/3", "1/3", 0.5718], ["Zn", "1c", "2/3", "1/3", 0.7858], ["Zn", "1c", "2/3", "1/3", 0.9287], ["S", "1a", 0, 0, 0.0535], ["S", "1a", 0, 0, 0.1966], ["S", "1a", 0, 0, 0.3397], ["S", "1a", 0, 0, 0.5539], ["S", "1a", 0, 0, 0.7679], ["S", "1b", "1/3", "2/3", 0.125], ["S", "1b", "1/3", "2/3", 0.2681], ["S", "1b", "1/3", "2/3", 0.411], ["S", "1b", "1/3", "2/3", 0.6966], ["S", "1b", "1/3", "2/3", 0.9108], ["S", "1c", "2/3", "1/3", 0.4823], ["S", "1c", "2/3", "1/3", 0.6253], ["S", "1c", "2/3", "1/3", 0.8393], ["S", "1c", "2/3", "1/3", 0.9822]], "relaxed_in": "r²SCAN", "starting_structure": "a calculated one from the Materials Project"}, "values": {"gap_slope_with_pressure_meV_per_GPa": 59.0, "gap_slope_with_log_volume_eV": -4.63, "least_direct_gap_slope_with_log_volume_eV": -4.63, "hydrostatic_bulk_modulus_GPa": 78.5}, "measured": ["Measured on ZnS (phase not stated): bulk modulus 76.37 GPa.", "Measured on ZnS (cubic, F-43m): bulk modulus 78 GPa (293 K, polycrystal average from single-crystal data).", "Measured on ZnS (phase not stated): bulk modulus 77.1 GPa.", "Measured on ZnS (phase not stated): pressure slope of the gap 65 meV/GPa (direct gap E0).", "Measured on ZnS (sphalerite, F-43m): pressure slope of the gap 56 meV/GPa.", "Measured on ZnS (zinc-blende, F-43m): pressure slope of the gap 63.5 meV/GPa (298 K, direct gap, linear coefficient of quadratic fit, optical absorption)."], "ground_state": {"method": "r²SCAN", "program": "dft", "energy_above_hull_meV_per_atom": 0, "band_gap_eV": 2.73, "magnetic_order": "none"}, "notes_on_the_results": {"notes": ["With 2% less and more volume (steps of 0.02 in ln V), and the shape and atoms relaxed, the pressure changes by +1.64 and −1.50 GPa, which is a bulk modulus of 78.5 GPa. Each 1% of volume changes a by 0.34% and c by 0.32%.", "The r²SCAN gap changes by +93 meV when squeezed and by −92 meV when stretched, so dE/d ln V is −4.63 eV and dE/dP is 59.0 meV per GPa.", "The gap stays direct, so the least direct gap has nearly the same slope."]}, "run_times": {"this_property": ["r²SCAN relaxation in a fixed cell, 5 runs (28 atoms, 100 k-points): from 17 s (1 step) to 35 s (4 steps) on 16 vCPUs (AMD EPYC), summing to 2.1 min.", "r²SCAN single point with band energies, 3 runs (28 atoms, 36 k-points, bands at 19 k-points): 16 to 21 s each on 16 vCPUs (AMD EPYC), summing to 54 s.", "Together these used 47 vCPU-minutes."]}}